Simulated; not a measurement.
{"formula": "ZrCo2P2", "space_group": "I4/mmm", "property": "magnetic ground state among collinear orders", "method": {"name": "r²SCAN", "program": "dft", "known_error": "On metals of V to Ni other than oxides and halides in our tests, it told rightly whether a magnet has a net moment or is an antiferromagnet in 82 of 96, made strong magnets' net moments 14% too large on average, and gave moments to 13 of 22 that have no magnetic order. Its competing phases and elements may have used any of our builds. Put on one zero, their energies agreed within 0.13 meV per atom in nine of ten, but about one magnetic run in fifty ended in another state."}, "notes": ["The moments are spins alone, and a site's is that within a sphere whose radius is about 0.4 of its atom's shortest bond.", "r²SCAN puts the magnetic metals Cr, Fe and Co too low in energy beside many of their compounds, so one that has been made can seem unstable, most of all where that element is among its competing phases.", "Plain r²SCAN's moments in the antiferromagnetic metals that we tested were about right where the measured ones are large, but 1 to 2 μB too high where those are about 2 μB or less. Plain r²SCAN also gives moments, small or large, to many metals that have no magnetic order."], "caution": "Some of these results are doubtful; see the notes after them.", "values": {"magnetic_order": "antiferromagnetic", "kind_of_order_is_decided_in_this_method": true, "net_moment_μB_per_formula_unit": 0.0, "site_moments_μB": {"Co": [0.77, -0.77]}, "list_of_orders": [{"order": "the ground state's order (spins opposed in none of the Co–Co pairs at 2.61 Å and all at 4.63 Å)", "energy_meV_per_magnetic_atom": -23}, {"order": "parallel spins", "energy_meV_per_magnetic_atom": 0}, {"order": "spins opposed in 1/4 of the Co–Co pairs at 2.61 Å and none at 4.63 Å", "energy_meV_per_magnetic_atom": 49}, {"order": "parallel spins (0.7 μB on only half of the Co)", "energy_meV_per_magnetic_atom": 54}]}, "structure": {"cell": {"a": 3.691, "c": 9.286}, "sites": [["Zr", "2a", 0, 0, 0], ["Co", "4d", 0, 0.5, 0.25], ["P", "4e", 0, 0, 0.3778]], "relaxed_in": "r²SCAN", "starting_structure": "a calculated one from the Alexandria database"}, "ground_state": {"method": "r²SCAN", "program": "dft", "energy_above_hull_meV_per_atom": 38}, "notes_on_the_results": {"notes": ["By their coarse meshes of k-points, the list's energies can be several meV off.", "Spins are parallel out to 3.69 Å, and opposed in all of the Co–Co pairs at 4.64 Å and in none at 5.22 Å. The spins form alternating (001) layers, 4.6 Å apart.", "This is the lowest state found from ten collinear starts. The list's distances and energies, per Co, are from rougher runs with fewer k-points, on the structure relaxed from parallel spins. With the two compared states relaxed and with the full k-points, this state lies 21 meV per Co below parallel spins. The list leaves out further states, from +69 up."]}}